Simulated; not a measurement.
{"formula": "Ag3InF7", "space_group": "Cm", "property": "infrared spectrum", "method": {"name": "PBEsol+U (U = 5 eV on Ag), from the harmonic vibrations at Γ and the Born charges", "program": "dft", "known_error": "In our tests of r²SCAN on 200 measured infrared and Raman lines of 41 crystals, half of the frequencies were within 1.6% and nine in ten within 7%, soft ones worst, but no intensity was compared with a measurement; none of those tests was on a magnet or was in PBEsol+U."}, "notes": ["By symmetry, the optical modes are 17A′ + 13A″, seen in both Raman and infrared spectra.", "Only a few kinds of bond are examined in naming a mode's motion, so it may also stretch others.", "The lines are at their harmonic, transverse frequencies, and a negative one is imaginary. Stability away from Γ wasn't calculated. Intensities are areas, averaged over directions and for a mole of the formula as it's written. A relative one has the largest as 100. Brackets give the direction of the field that is absorbed. Only the main shares of the kinetic energy are given.", "HSE06, or a U, can also open a gap in a crystal that is really a metal, and an insulator's response then doesn't apply to it.", "The remaining notes are on the crystal's structure and ground state.", "Without a U, r²SCAN can turn an insulating oxide or halide with moments into a metal.", "r²SCAN can give a metal moments that are too large, or that the real one lacks, and can choose the wrong order."], "caution": "Some of these results are doubtful; see the notes after them.", "structure": {"cell": {"a": 7.935, "b": 7.602, "c": 6.657, "beta": 128.29}, "sites": [["Ag", "2a", 0, 0, 0], ["Ag", "4b", 0.0247, 0.2443, 0.5228], ["In", "2a", 0.5081, 0, 0.0496], ["F", "2a", 0.1606, 0, 0.7946], ["F", "2a", 0.4151, 0, 0.315], ["F", "2a", 0.8271, 0, 0.1811], ["F", "4b", 0.1203, 0.2656, 0.2679], ["F", "4b", 0.4384, 0.1955, 0.7798]], "relaxed_in": "r²SCAN", "starting_structure": "a calculated one from the Alexandria database"}, "values": {"infrared_active_lines": 30, "strongest_line_cm-1": null}, "ground_state": {"method": "r²SCAN", "program": "dft", "energy_above_hull_meV_per_atom": 37, "magnetic_order": "ferromagnetic", "kind_of_order_is_decided_in_this_method": false}, "notes_on_the_results": {"notes": ["In r²SCAN the gap is under 0.3 eV, so the crystal was relaxed again in PBEsol+U, with a U of 5 eV on Ag. These results are for that crystal, and the structure that is given is the one from which it began. The new cell is 1.6% larger, and its gap on the k-mesh is 0.16 eV. In PBEsol+U the least direct gap is only 0.29 eV, under our limit of 0.3 eV, below which the response to a field may not be converged. So the spectrum's numbers are only as calculated, and the instability is unsure too. None but the number of lines counts as a value.", "The mode at 209i cm⁻¹ would give the strongest line if its frequency were real.", "The Born charges, as means over directions and each element's atoms, are 1.27 for Ag, 2.46 for In and −0.89 for F. A line's dipole needn't follow from the mean Born charges, since their principal values run from −0.43 to 2.34 for Ag, from 0.42 to 3.97 for In and from −4.89 to 5.30 for F.", "An imaginary frequency means that in PBEsol+U the crystal would distort along that vibration. Moving the atoms along the vibration at 209i cm⁻¹ would lower the space group to P1.", "The crystal has no gap in r²SCAN, and a separate run found one of 0.47 eV in HSE06.", "The remaining notes are on the crystal's structure and ground state.", "The magnetic order is undecided, since the lowest states are too close to rank with confidence.", "The ground state's Fermi level lies about 0.3 eV below a gap of about 1.4 eV, with 1 hole between them for every 11 atoms."]}, "run_times": {"this_property": ["PBEsol+U single point, 6 runs (11 atoms, spin-polarised): from 8 s (32 k-points, light settings) to 42 s (245 k-points) on 4 vCPUs (AMD EPYC), summing to 2.0 min.", "PBEsol+U search for the lowest filling of the orbitals, 2 runs (11 atoms, 16 k-points, spin-polarised, light settings): 6 to 45 s each on 4 vCPUs (AMD EPYC).", "PBEsol+U relaxation (11 atoms, 245 k-points, spin-polarised, 7 steps): 40 s on 16 vCPUs (AMD EPYC).", "PBEsol+U single point with band energies (11 atoms, 245 k-points, bands at 230 k-points, spin-polarised): 26 s on 16 vCPUs (AMD EPYC).", "PBEsol+U single point with band energies (11 atoms, 245 k-points, bands at 10 k-points, spin-polarised): 34 s on 4 vCPUs (AMD EPYC).", "PBEsol+U DFPT Γ-point phonons, permittivity and Born charges with their ground state (11 atoms, 245 k-points, further k-points of its own for the field's response, spin-polarised): 3.1 min on 16 vCPUs (AMD EPYC).", "Together these used 80 vCPU-minutes."]}}